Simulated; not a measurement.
{"formula": "C16H20AuN4NaO4S6", "space_group": "P-1", "property": "band gap under pressure", "method": {"name": "r²SCAN+rVV10, from cells of slightly less and more volume with the shape and atoms relaxed, at 0 K", "program": "dft", "known_error": "In our tests of r²SCAN on nine mostly stiff crystals without moments, the gap's dE/d ln V was on average 1.0 eV from the measured one and its dE/dP 7 meV per GPa, though a soft crystal's error per GPa can be many times that."}, "notes": ["Its molecules, chains or layers are only weakly bound to one another, so the modulus, and any slope per GPa, is rough.", "The slopes leave out spin–orbit coupling, which can change them.", "The remaining notes are on the crystal's structure and ground state.", "In our tests on compounds of Rh, Ir, Pd, Pt or Au with oxygen or a halogen, the gap in r²SCAN+rVV10 was typically 30 to 50% narrower than HSE06's, which may itself be too wide."], "caution": "Some of these results are doubtful; see the notes after them.", "values": {"gap_slope_with_pressure_meV_per_GPa": -49.6, "gap_slope_with_log_volume_eV": 0.61, "least_direct_gap_slope_with_log_volume_eV": 0.61, "hydrostatic_bulk_modulus_GPa": 12.4}, "structure": {"cell": {"a": 7.26, "b": 9.083, "c": 9.941, "alpha": 64.23, "beta": 77.7, "gamma": 87.15}, "sites": [["Na", "1a", 0, 0, 0], ["Au", "1b", 0, 0, 0.5], ["C", "2i", 0.0169, 0.5554, 0.3088], ["C", "2i", 0.053, 0.3911, 0.3673], ["C", "2i", 0.163, 0.669, 0.2762], ["C", "2i", 0.2003, 0.3524, -0.0014], ["C", "2i", 0.2348, 0.3365, 0.3989], ["C", "2i", 0.3249, 0.7914, 0.8897], ["C", "2i", 0.3456, 0.6144, 0.3064], ["C", "2i", 0.3794, 0.4466, 0.3698], ["O", "2i", 0.1993, 0.2135, 0.9678], ["O", "2i", 0.2647, 0.9548, 0.845], ["N", "2i", 0.1554, 0.833, 0.213], ["N", "2i", 0.4709, 0.7389, 0.2652], ["H", "2i", 0.1214, 0.4028, 0.711], ["H", "2i", 0.1075, 0.3217, 0.1099], ["H", "2i", 0.1486, 0.4597, 0.9122], ["H", "2i", 0.2043, 0.7041, 0.931], ["H", "2i", 0.2613, 1.0039, 0.7369], ["H", "2i", 0.3011, 0.2299, 0.8798], ["H", "2i", 0.342, 0.3837, 0.0032], ["H", "2i", 0.3989, 0.7636, 0.982], ["H", "2i", 0.4221, 0.779, 0.7952], ["H", "2i", 0.5157, 0.4045, 0.3954], ["S", "2i", 0.1299, 0.7467, 0.5996], ["S", "2i", 0.2829, 0.1283, 0.4722], ["S", "2i", 0.3613, 0.9072, 0.1967]], "relaxed_in": "r²SCAN+rVV10", "starting_structure": "a measured one from the Crystallography Open Database"}, "ground_state": {"method": "r²SCAN+rVV10", "program": "dft", "energy_above_hull_meV_per_atom": 215, "band_gap_eV": 1.54, "band_gap_with_spin_orbit_eV": 1.53, "magnetic_order": "none"}, "notes_on_the_results": {"notes": ["With 2% less and more volume (steps of 0.02 in ln V), and the shape and atoms relaxed, the pressure changes by +0.27 and −0.23 GPa, which is a bulk modulus of 12.4 GPa. Each 1% of volume changes a by 0.43%, b by 0.28% and c by 0.46%, and the angles too.", "The r²SCAN+rVV10 gap changes by −12 meV when squeezed and by +12 meV when stretched, so dE/d ln V is 0.61 eV and dE/dP is −49.6 meV per GPa.", "The gap stays direct, so the least direct gap has nearly the same slope.", "A slope of under 1 eV in the volume is within the method's error, so even its sign is unsure."]}, "run_times": {"this_property": ["r²SCAN+rVV10 relaxation in a fixed cell, 11 runs (52 atoms, 80 k-points): from 34 s (1 step) to 1.8 min (11 steps) on 16 vCPUs (AMD EPYC), summing to 14 min.", "r²SCAN+rVV10 single point with band energies, 3 runs (52 atoms, 24 k-points): from 21 s (bands at 65 k-points) to 31 s (bands at 66 k-points) on 16 vCPUs (AMD EPYC), summing to 77 s.", "Together these used 4.2 vCPU-hours."]}}